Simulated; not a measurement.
{"formula": "SrWO4", "space_group": "I4_1/a", "property": "relaxed structure and ground state", "method": {"name": "PBE", "program": "VASP 6.6.1", "in_general": "The crystal is relaxed with density functional theory in VASP, a plane-wave PAW code, using PBE, a GGA functional, with spin. DFT starts from a learned potential's guess (PET-MAD or PET-OMat) where that lies near the starting structure, and from the starting structure too where the guess goes far. A few collinear magnetic orders are tried wherever a moment survives, and the relaxation keeps the starting symmetry unless such an order lowers it. All this is at 0 K, for perfectly ordered crystals, without zero-point energy, spin–orbit coupling, a Hubbard U or long-range dispersion forces. VASP gives the energies, forces and stresses, and our own optimiser moves the atoms and the cell, with the stress corrected for the finite cutoff."}, "values": {"volume_Å3_per_atom": 15.24, "density_g_per_cm3": 6.09, "formation_energy_eV_per_atom": -2.681, "band_gap_eV": 4.43, "least_direct_gap_eV": 4.43, "magnetic_order": "none"}, "structure": {"origin_choice": 2, "cell": {"a": 5.489, "c": 12.136}, "sites": [["Sr", "4a", 0, 0.25, 0.125], ["W", "4b", 0, 0.25, 0.625], ["O", "16f", 0.1371, 0.0132, 0.7067]], "relaxed_in": "PBE", "starting_structure": "a calculated one from the Materials Project", "before_relaxation": {"space_group": "I4_1/a", "origin_choice": 2, "cell": {"a": 5.44, "c": 11.94}, "sites": [["Sr", "4a", 0, 0.25, 0.125], ["W", "4b", 0, 0.25, 0.625], ["O", "16f", 0.1422, 0.0144, 0.708]]}}, "notes_on_the_results": {"notes": ["Relaxed SrWO₄: space group I4_1/a, 12 atoms in the primitive cell, 15.24 Å³ per atom, 6.09 g/cm³", "Neighbours: Sr has 8 O (4 at 2.61 and 4 at 2.65 Å) [SrO₈ triangular dodecahedron]. W has 4 O at 1.80 Å [WO₄ tetrahedron]. O has 1 W at 1.80 Å and 2 Sr at 2.61 and 2.65 Å. The shortest Sr–W distance is 3.88 Å.", "Formation energy: −2.681 eV per atom, from fcc Sr (space group Fm-3m), bcc W (space group Im-3m) and O₂ molecules.", "Magnetism: no moments survive from a start with parallel spins.", "Band gap (PBE): 4.43 eV, direct, at Γ."]}, "run_times": {"this_calculation": ["VASP, PBE single point, 2 runs (12 atoms): 36 s (32 k-points, spin-polarised, light settings) and 51 s (128 k-points) on 16 vCPUs (AMD EPYC).", "The learned potential PET-OMat, finite-difference Hessian to precondition DFT's relaxation (12 atoms): 8 s on 4 vCPUs (Intel Xeon).", "VASP, PBE relaxation (12 atoms, 32 k-points, 4 steps): 66 s on 16 vCPUs (AMD EPYC).", "VASP, PBE single point with band energies (12 atoms, 75 k-points, bands at 52 k-points): 63 s on 16 vCPUs (AMD EPYC).", "Together these used 58 vCPU-minutes."]}}